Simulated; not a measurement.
{"formula": "HfZr2NiCu2Al3", "space_group": "Amm2", "property": "plasma frequency and Fermi velocity", "method": {"name": "r²SCAN", "program": "The DFT code and BoltzTraP2 26.3.1", "known_error": "In our tests on 28 metals, its plasma frequencies missed the measured ones by 13% in the median and were mostly too high, most of all in the magnets Fe and FeSn, at 1.7 and 2.6 times the measured."}, "notes": ["BoltzTraP2 interpolated the bands from 235 irreducible k-points. The sums over the Fermi surface are at 300 K, without spin–orbit coupling. The plasma frequency is Drude's, unscreened. All electrons are taken to have one mean free path λ, which isn't calculated. Correlations that make electrons heavier are left out."], "values": {"plasma_frequency_eV": 2.4, "rms_fermi_velocity_1e5_m_per_s": 2.82, "resistivity_times_mean_free_path_1e-16_ohm_m2": 26.3, "lowest_plasma_frequency_eV": 1.48, "highest_plasma_frequency_eV": 3.55, "resistivity_times_mean_free_path_along_best_axis_1e-16_ohm_m2": 12.9, "resistivity_times_mean_free_path_along_worst_axis_1e-16_ohm_m2": 57.9}, "structure": {"cell": {"a": 3.971, "b": 11.204, "c": 6.519}, "sites": [["Hf", "2a", 0, 0, 0], ["Zr", "4d", 0, 0.2053, 0.3853], ["Ni", "2a", 0, 0, 0.5953], ["Cu", "4e", 0.5, 0.1649, 0.0894], ["Al", "2b", 0.5, 0, 0.3479], ["Al", "4e", 0.5, 0.1219, 0.712]], "relaxed_in": "r²SCAN", "starting_structure": "a calculated one from the Open Quantum Materials Database"}, "ground_state": {"method": "r²SCAN", "program": "dft", "energy_above_hull_meV_per_atom": 0, "magnetic_order": "none"}, "notes_on_the_results": {"notes": ["The plasma frequency is 3.55 eV along a, 1.57 along c and 1.48 along b, with a root mean square of 2.40. On their own k-mesh, these sums have 0.45 states per eV and atom at the Fermi level.", "The resistivity times λ is 12.9 × 10⁻¹⁶ Ω m² along a, 51.7 along c and 57.9 along b, with a harmonic mean of 26.3."]}, "run_times": {"this_property": ["r²SCAN single point with band energies (9 atoms, 300 k-points, bands at 92 k-points): 27 s on 4 vCPUs (Intel Xeon).", "r²SCAN single point with band energies, 2 runs (9 atoms, 300 k-points): 14 s (bands at 235 k-points) and 21 s (bands at 320 k-points) on 16 vCPUs (AMD EPYC).", "BoltzTraP2, band interpolation and Boltzmann transport, 2 runs (9 atoms, 7 bands): 3 s (92 irreducible k-points) and 4 s (235 irreducible k-points) on 4 vCPUs (AMD EPYC).", "Together these used 12 vCPU-minutes."]}}